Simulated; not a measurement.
{"formula": "La2Ag", "space_group": "P4/mmm", "property": "Bader charges", "method": {"name": "r²SCAN, with Bader's analysis of the density", "program": "our DFT code", "known_error": "In our tests on over 100 crystals, our DFT code's and VASP's mean charges of an element differed by 0.01 e in the median, and by about 0.3 e at most, in perchlorates, where our DFT code's match a calculation with all the electrons."}, "notes": ["Sites are numbered by element in the order of the structure's list, and are given only where an element's atoms differ by 0.05 e or more.", "A Bader charge is not an oxidation state: in a salt it's usually smaller, and in an alloy it also counts how the atoms share the space.", "Our own script averages the atoms' charges, and gives any maximum of the density on a bond between two like atoms of a non-metal or metalloid to those atoms.", "Electrons between the atoms, as in an electride, count as an atom's unless the density has a maximum there."], "caution": "The crystal's structure or ground state is in some doubt; see the notes after the results.", "structure": {"cell": {"a": 3.811, "c": 12.77}, "sites": [["La", "1a", 0, 0, 0], ["La", "1d", 0.5, 0.5, 0.5], ["La", "2g", 0, 0, 0.297], ["Ag", "2h", 0.5, 0.5, 0.1502]], "relaxed_in": "r²SCAN", "starting_structure": "a calculated one from the Alexandria database"}, "values": {"mean_charges_e": {"La": 0.67, "Ag": -1.34}, "charges_of_unlike_sites_e": {"La1": 1.34, "La2": -0.01, "La3": 0.67}, "mean_basin_volumes_Å3": {"La": 30.9, "Ag": 30.9}}, "ground_state": {"method": "r²SCAN", "program": "our DFT code", "energy_above_hull_meV_per_atom": 16, "magnetic_order": "antiferromagnetic", "kind_of_order_is_decided_in_this_method": false}, "notes_on_the_results": {"notes": ["The remaining notes are on the crystal's structure and ground state.", "The crystal lies 16 meV per atom above another structure of this formula, one built by analogy with a form of La₂Au, in space group Pnma.", "The magnetic order is undecided, since the lowest states are too close to rank with confidence. DFT often gives a metal weak moments that the real one lacks, so this one's may not be real."]}, "run_times": {"this_property": ["Our DFT code, r²SCAN single point with Bader charges (12 atoms, 242 k-points, spin-polarised): 71 s on 16 vCPUs (Intel Xeon)."]}}